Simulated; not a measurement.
{"formula": "LaRh2IrAl4", "space_group": "R-3m", "property": "orbital make-up of the electronic states", "method": {"name": "r²SCAN, with Löwdin's projections of the states", "program": "our DFT code", "known_error": "In our tests on 61 crystals, our DFT code and VASP agreed within 0.05 eV on a centre and 1 point on a share nine times in ten, but another choice of orbitals often changes a share by 10 to 60% of itself, and typically moves a centre by 0.1 eV, or by 0.3 for an early metal's d and 0.7 for a metal's p."}, "notes": ["Our DFT code projects the states on free atoms' orbitals, made orthogonal by Löwdin's method, and our own script averages over energy, so counts and shares are approximate.", "A shell's centre is the mean energy of the middle 80% of its filled states, over all its element's atoms, and its marks are the means around their 10% and 90% points. Its count includes its share of the bonds, so a formally empty shell has one too.", "Energies are from the Fermi level, and states are counted down to −12 eV, or −17 for La 5d and Al 3p. A shell may have gaps between its marks, so its centre is a mean and needn't be a level. Weight in a distant band can pull a mark far out, and the centre too.", "Densities of states are of both spins, and are converged to about 5%, except beside narrow peaks and in dips. Those at the Fermi level are averaged over about 0.1 eV, so beside a steep edge they take in its tail.", "The rest of the states lies in shells that aren't named, such as most elements' outer s, or in no orbital, as between the atoms. Most metals' empty p shells aren't projected on, so their neighbours' counts and shares take in part of that weight.", "The d shell of La is wide enough to take in part of the neighbours' states, so its weight in the filled states and at the Fermi level can be too high.", "The f shell of La is empty in the free atom, so its count is mixed in from other states, and its weight in the filled states and at the Fermi level depends much on the projection.", "These states are calculated without spin–orbit coupling, which would split Ir 5d."], "values": {"filled_shells": {"La 5d": {"electrons_per_atom": 2.2, "centre_eV": -1.53, "lower_mark_eV": -4.7, "upper_mark_eV": -0.2}, "La 4f": {"electrons_per_atom": 0.1, "centre_eV": -1.3, "lower_mark_eV": -3.8, "upper_mark_eV": -0.1}, "Rh 4d": {"electrons_per_atom": 8.5, "centre_eV": -2.77, "lower_mark_eV": -5.1, "upper_mark_eV": -1.2}, "Ir 5d": {"electrons_per_atom": 8.2, "centre_eV": -3.52, "lower_mark_eV": -6.1, "upper_mark_eV": -1.5}, "Al 3p": {"electrons_per_atom": 2.0, "centre_eV": -3.59, "lower_mark_eV": -7.7, "upper_mark_eV": -0.7}}, "states_at_the_fermi_level_per_eV_per_atom": 0.35, "mean_states_per_eV_per_atom_in_ranges_from_the_fermi_level": {"−1.5 to 0 eV": 0.56, "−0.3 to 0 eV": 0.41, "0 to 0.3 eV": 0.27, "0 to 1.5 eV": 0.38}, "shares_at_the_fermi_level_percent": {"Al 3p": 31, "La 5d": 27, "Rh 4d": 23, "Ir 5d": 7, "La 4f": 3, "the rest": 9}, "states_at_the_fermi_level_per_eV_per_atom_of_its_element": {"La 5d": 0.75, "La 4f": 0.07, "Rh 4d": 0.32, "Ir 5d": 0.19, "Al 3p": 0.22}}, "structure": {"cell": {"a": 4.197, "c": 27.541}, "sites": [["La", "3a", 0, 0, 0], ["Rh", "6c", 0, 0, 0.2302], ["Ir", "3b", 0, 0, 0.5], ["Al", "6c", 0, 0, 0.1341], ["Al", "6c", 0, 0, 0.4095]], "relaxed_in": "r²SCAN", "starting_structure": "a calculated one from the Alexandria database"}, "ground_state": {"method": "r²SCAN", "program": "our DFT code", "energy_above_hull_meV_per_atom": 98, "magnetic_order": "none"}, "notes_on_the_results": {"notes": ["Within 1.5 eV of the Fermi level the density of states, per eV and atom and averaged over about 0.1 eV, is highest (0.73) at −1.15 eV. Within 1.5 eV of the Fermi level it is lowest (0.25) at +0.15 eV."]}, "run_times": {"this_property": ["Our DFT code, r²SCAN single point with density of states (8 atoms, 10×10×10 k-mesh, 18×18×18 k-mesh for the density of states): 42 s on 16 vCPUs (Intel Xeon)."]}}